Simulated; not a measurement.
{"material": "amorphous LaPO₄ on GaN", "family": "amorphous insulators on GaN and silicon carbide", "design": {"channel": "GaN", "host": "P", "guest": "La", "share": 0.5, "nitrogen": 0}, "what": "one cell of amorphous LaPO₄", "formula": "La17O68P17", "method": "Quenched from the melt with the learned potential PET-MAD, which also gave the vibrations, and relaxed with its cell in r²SCAN (our DFT code). The gap with vibrations is from one snapshot, so its difference from the gap at rest is noisy. A gap is at Γ. It passes over one filled level for every 20 anions, and up to as many empty ones that are spread over fewer than ten atoms. The optical permittivity is from r²SCAN in VASP.", "check_against_measurements": {"summary": "Barriers for holes were compared with 18 photoemission values from three groups, mostly of simple oxides on GaN. A change of insulator within one group's values was 0.63 eV off, against 1.03 eV for predicting no change, but among the metal oxides alone it was hardly better than predicting no change. Barriers for electrons failed the same check (1.6 eV off, no better than no change), and oxynitrides, the interface's own dipole and the other properties are unchecked.", "properties": {"barrier for holes": {"bar": "missed, with an error in a change of 0.63 eV, where 0.5 was allowed and predicting no change gives 1.03", "least_change_taken_as_resolved": "0.65 eV"}}, "failed": {"barrier for electrons": "an error in a change of 1.63 eV, against a bar of 0.50 and 1.60 for predicting no change"}}, "known_limit": "Against 12 measured cases on GaN and SiC, ten of this method's conduction edges were within about 0.8 eV, as often high as low. MgO's was about 3 eV too low, and that of an oxide of Al and Ti 1.5 eV too high. So a change in the barrier for electrons between insulators was no better than predicting none.", "caveats": ["By our own rule, a cell is partly crystallised if its cations' strongest Bragg peak is over half a perfect crystal's. Glassy ones have 0.15 to 0.4 of it, and some lie between.", "The hybrid's gaps of these glasses can miss those of real films by about 2 eV either way. Silica's is 9.9 eV against a measured 8.9 (Afanas'ev and Stesmans, 2000), and MgO's barriers on GaN are 2.3 eV for holes and 0.1 for electrons, against a measured 1.2 and 2.8 (Supardan and colleagues, 2019)."], "quench_ps": 14.1, "partly_crystallised": false, "density_g_cm3": 4.318, "optical_permittivity_zz": 2.991, "gap_ev": {"r2scan": 4.665, "hse06": 6.193, "dielectric_dependent_pbe0": 7.739, "dielectric_dependent_pbe0_with_vibrations": 7.356}, "cations": {"La": {"anions_around": 7.647, "median_bond_angstrom": 2.573}, "P": {"anions_around": 4.0, "median_bond_angstrom": 1.533}}, "largest_force_left_ev_angstrom": 0.034, "structure_from_learned_potential": {"lattice_angstrom": [[11.484, 0.0, 0.0], [0.0, 11.484, 0.0], [0.0, 0.0, 11.484]], "sites_fractional": [["O", 0.9219, 0.9544, 0.8623], ["O", 0.3189, 0.9274, 0.8366], ["O", 0.5033, 0.8778, 0.9465], ["O", 0.9587, 0.3446, 0.6037], ["P", 0.1959, 0.7436, 0.066], ["O", 0.0179, 0.3599, 0.9862], ["O", 0.5434, 0.4379, 0.5854], ["O", 0.232, 0.6151, 0.0923], ["O", 0.9533, 0.5273, 0.1626], ["P", 0.9361, 0.536, 0.2965], ["La", 0.065, 0.501, 0.5539], ["La", 0.8797, 0.2113, 0.4791], ["O", 0.1693, 0.7368, 0.9312], ["O", 0.088, 0.9948, 0.9882], ["La", 0.5021, 0.2529, 0.4528], ["O", 0.7382, 0.5365, 0.5486], ["O", 0.4616, 0.6963, 0.4934], ["La", 0.8451, 0.325, 0.1462], ["P", 0.9149, 0.643, 0.8148], ["O", 0.8455, 0.6352, 0.3098], ["O", 0.3515, 0.6592, 0.3043], ["O", 0.238, 0.0292, 0.2068], ["O", 0.9224, 0.7554, 0.7472], ["O", 0.5054, 0.9286, 0.7313], ["La", 0.2713, 0.4716, 0.2717], ["O", 0.8978, 0.9683, 0.0836], ["La", 0.058, 0.0304, 0.244], ["P", 0.5561, 0.4723, 0.2377], ["O", 0.3058, 0.8174, 0.077], ["O", 0.605, 0.5929, 0.267], ["O", 0.2984, 0.2549, 0.3202], ["O", 0.1484, 0.1084, 0.7699], ["O", 0.4649, 0.0159, 0.4737], ["O", 0.2063, 0.3811, 0.0867], ["P", 0.612, 0.146, 0.994], ["La", 0.1567, 0.5171, 0.9147], ["O", 0.6469, 0.9033, 0.5425], ["La", 0.4473, 0.6252, 0.9948], ["P", 0.2093, 0.2425, 0.4195], ["P", 0.1972, 0.2175, 0.8261], ["P", 0.5874, 0.9737, 0.4457], ["O", 0.4781, 0.4276, 0.3392], ["La", 0.3571, 0.0671, 0.652], ["O", 0.8873, 0.8827, 0.314], ["O", 0.3298, 0.2138, 0.8194], ["P", 0.9204, 0.8694, 0.4435], ["P", 0.1581, 0.8169, 0.5298], ["La", 0.4886, 0.3638, 0.7759], ["P", 0.9558, 0.0225, 0.9735], ["O", 0.787, 0.4217, 0.9489], ["O", 0.2762, 0.5684, 0.4843], ["O", 0.6764, 0.8691, 0.0763], ["O", 0.0892, 0.7827, 0.134], ["O", 0.992, 0.5457, 0.7628], ["O", 0.9517, 0.6566, 0.9421], ["O", 0.2671, 0.7889, 0.456], ["O", 0.5921, 0.2362, 0.9037], ["O", 0.5098, 0.1011, 0.0641], ["O", 0.7118, 0.3819, 0.7074], ["O", 0.7214, 0.6189, 0.0274], ["O", 0.3481, 0.4977, 0.882], ["O", 0.0504, 0.5707, 0.3572], ["P", 0.678, 0.4235, 0.5843], ["La", 0.8759, 0.7302, 0.1199], ["O", 0.5984, 0.8955, 0.3364], ["P", 0.3472, 0.6699, 0.4357], ["O", 0.8577, 0.7759, 0.5088], ["O", 0.1808, 0.9274, 0.5983], ["O", 0.7845, 0.5968, 0.8157], ["O", 0.9131, 0.9857, 0.5066], ["O", 0.2813, 0.2149, 0.5293], ["O", 0.1424, 0.3309, 0.7878], ["O", 0.1086, 0.1553, 0.4055], ["O", 0.1195, 0.7213, 0.6101], ["O", 0.0608, 0.8425, 0.4323], ["O", 0.7003, 0.8301, 0.8583], ["O", 0.4204, 0.7328, 0.8085], ["O", 0.6524, 0.3851, 0.2089], ["O", 0.9242, 0.1493, 0.9584], ["O", 0.7023, 0.325, 0.4946], ["La", 0.6638, 0.6909, 0.4347], ["P", 0.1116, 0.2947, 0.0545], ["O", 0.466, 0.483, 0.1364], ["O", 0.8644, 0.1567, 0.2748], ["O", 0.5959, 0.5176, 0.8861], ["O", 0.7109, 0.1731, 0.0776], ["La", 0.314, 0.0266, 0.0448], ["O", 0.6604, 0.0307, 0.9216], ["La", 0.7307, 0.0235, 0.2243], ["La", 0.8896, 0.2952, 0.7854], ["P", 0.6423, 0.8961, 0.9529], ["La", 0.7826, 0.9506, 0.6933], ["O", 0.0608, 0.2274, 0.1543], ["O", 0.4928, 0.2067, 0.6421], ["O", 0.8314, 0.1359, 0.6778], ["O", 0.1759, 0.2054, 0.9669], ["La", 0.1046, 0.8802, 0.7982], ["O", 0.155, 0.3658, 0.4296], ["O", 0.8955, 0.4161, 0.34], ["P", 0.4354, 0.8611, 0.8184], ["P", 0.7214, 0.5341, 0.9257], ["O", 0.6592, 0.087, 0.4172]]}, "structure_after_r2scan": {"lattice_angstrom": [[11.179, 0.316, -0.116], [0.316, 11.302, 0.184], [-0.116, 0.184, 12.116]], "sites_fractional": [["O", 0.9122, 0.9451, 0.891], ["O", 0.319, 0.9349, 0.8343], ["O", 0.4977, 0.8823, 0.9562], ["O", 0.944, 0.33, 0.5939], ["P", 0.1845, 0.7287, 0.0388], ["O", 0.0379, 0.3712, 0.0003], ["O", 0.5383, 0.4401, 0.5806], ["O", 0.2201, 0.5951, 0.0635], ["O", 0.9257, 0.5298, 0.165], ["P", 0.9351, 0.5898, 0.2772], ["La", 0.9947, 0.5136, 0.5295], ["La", 0.8729, 0.182, 0.496], ["O", 0.1615, 0.7339, 0.9094], ["O", 0.0956, 0.9922, 0.9845], ["La", 0.4931, 0.2662, 0.4606], ["O", 0.7413, 0.5358, 0.5568], ["O", 0.4922, 0.6742, 0.464], ["La", 0.8532, 0.323, 0.1276], ["P", 0.8945, 0.6368, 0.798], ["O", 0.8687, 0.7153, 0.2591], ["O", 0.3489, 0.6635, 0.2975], ["O", 0.2463, 0.0059, 0.2132], ["O", 0.8956, 0.7589, 0.7447], ["O", 0.5203, 0.9334, 0.7506], ["La", 0.262, 0.4795, 0.2671], ["O", 0.9095, 0.9799, 0.0981], ["La", 0.0692, 0.034, 0.2661], ["P", 0.5673, 0.4708, 0.2297], ["O", 0.2984, 0.7946, 0.0575], ["O", 0.6177, 0.5896, 0.2576], ["O", 0.2901, 0.2663, 0.3447], ["O", 0.1318, 0.1067, 0.7768], ["O", 0.4681, 0.0214, 0.4777], ["O", 0.2384, 0.3518, 0.0995], ["P", 0.6006, 0.1548, 0.0001], ["La", 0.1457, 0.5127, 0.8852], ["O", 0.6652, 0.9196, 0.5511], ["La", 0.4376, 0.6079, 0.9827], ["P", 0.1941, 0.2584, 0.4344], ["P", 0.1899, 0.2118, 0.8269], ["P", 0.5977, 0.9826, 0.4532], ["O", 0.4927, 0.4215, 0.3253], ["La", 0.3583, 0.067, 0.6476], ["O", 0.8963, 0.951, 0.391], ["O", 0.3221, 0.2091, 0.8026], ["P", 0.9421, 0.8677, 0.4873], ["P", 0.1822, 0.7936, 0.5438], ["La", 0.4811, 0.3603, 0.7632], ["P", 0.9592, 0.0233, 0.985], ["O", 0.7944, 0.4138, 0.9323], ["O", 0.3093, 0.5421, 0.4631], ["O", 0.6666, 0.8854, 0.0963], ["O", 0.0737, 0.769, 0.0991], ["O", 0.9671, 0.5406, 0.7374], ["O", 0.9453, 0.6332, 0.9167], ["O", 0.2908, 0.7681, 0.4711], ["O", 0.5851, 0.2467, 0.9099], ["O", 0.4917, 0.1141, 0.0582], ["O", 0.7078, 0.3766, 0.7031], ["O", 0.7042, 0.6048, 0.0101], ["O", 0.3401, 0.489, 0.8644], ["O", 0.0643, 0.5939, 0.3191], ["P", 0.6767, 0.4231, 0.5844], ["La", 0.8624, 0.7397, 0.0656], ["O", 0.6152, 0.9023, 0.353], ["P", 0.3681, 0.6523, 0.4219], ["O", 0.8883, 0.7488, 0.494], ["O", 0.2121, 0.8951, 0.6178], ["O", 0.7609, 0.5983, 0.8071], ["O", 0.9434, 0.9353, 0.5944], ["O", 0.2659, 0.2348, 0.5436], ["O", 0.1202, 0.326, 0.7925], ["O", 0.1053, 0.1587, 0.4198], ["O", 0.1316, 0.692, 0.6062], ["O", 0.0831, 0.8476, 0.454], ["O", 0.709, 0.8263, 0.9019], ["O", 0.4374, 0.7367, 0.8153], ["O", 0.6691, 0.3826, 0.2], ["O", 0.9222, 0.1531, 0.9589], ["O", 0.7051, 0.3263, 0.4987], ["La", 0.6897, 0.6838, 0.4081], ["P", 0.1338, 0.2885, 0.0577], ["O", 0.4719, 0.4878, 0.1352], ["O", 0.8692, 0.1725, 0.2748], ["O", 0.5856, 0.5, 0.8753], ["O", 0.7017, 0.1721, 0.0828], ["La", 0.3091, 0.008, 0.0525], ["O", 0.6512, 0.0352, 0.9325], ["La", 0.7414, 0.0328, 0.2386], ["La", 0.8903, 0.2854, 0.7773], ["P", 0.6361, 0.9038, 0.9755], ["La", 0.7553, 0.9497, 0.7247], ["O", 0.0747, 0.2107, 0.1422], ["O", 0.4948, 0.2007, 0.6421], ["O", 0.8248, 0.1268, 0.6854], ["O", 0.1883, 0.2018, 0.9614], ["La", 0.0936, 0.8929, 0.789], ["O", 0.1229, 0.3787, 0.4268], ["O", 0.8646, 0.5256, 0.3673], ["P", 0.4407, 0.8665, 0.8276], ["P", 0.7118, 0.5239, 0.9124], ["O", 0.6589, 0.1006, 0.4186]]}, "run_times": ["r²SCAN and HSE06 on the channel's crystal in our DFT code (4 atoms): 11 s on 16 vCPUs (Intel Xeon).", "melt, quench and vibrations of the glass with PET-MAD, 6 runs (102 atoms): 2,076 to 2,611 s each on 4 vCPUs (AMD EPYC).", "r²SCAN relaxation of the glass in our DFT code, 6 runs (102 atoms): 250 to 768 s each on 16 vCPUs (AMD EPYC, Intel Xeon).", "levels of the glass in our DFT code, once with HSE06 and twice with dielectric-dependent PBE0, 6 runs (102 atoms): 249 to 305 s each on 16 vCPUs (AMD EPYC).", "melt and quench of the insulator on the channel with PET-MAD, 10 runs (285 atoms): 824 to 2,531 s each on 16 vCPUs (AMD EPYC, Intel Xeon).", "r²SCAN relaxation of the stack in our DFT code, 10 runs (375 atoms): 431 to 1,050 s each on 16 vCPUs (AMD EPYC, Intel Xeon)."]}